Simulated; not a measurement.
{"material": "amorphous SiO₂/largely crystalline HfO₂ with an oxide layer of 75% Ho and 25% U", "family": "dipole layers between amorphous silica and largely crystalline hafnia", "design": {"dopant": "U", "codopant": "Ho", "share": 75}, "added_cations_1e14_per_cm2": {"Ho": 5.44, "U": 1.81}, "method": "Learned potentials made this structure. NEP89 quenched the two films, and PET-MAD relaxed them, and then, with every mass set to 25 u, melted the middle of the stack at 5000 K, held it at 3200 K for 4.5 ps, cooled it to 1400 K in 9 ps and then to 100 K, and relaxed it. r²SCAN in our DFT code at 500 eV (PAW, Γ point, dipole correction) then relaxed it for up to 12 steps, towards 0.12 eV/Å. Atoms tagged 0 stayed where the potentials put them, and those tagged 2 moved as one body. The undoped stacks' and crystalline oxides' values were calculated beforehand in our DFT code, with the same PAW files. A threshold shift is the vacuum step of a blank, which is the same stack with a layer of HfO₂, less this stack's. The learned potential is poor for open 4f shells, so it melted Y in place of Ho, and only the DFT relaxation tells the two apart. There Ho is trivalent, with its 4f electrons held in the core, so their levels are left out of the gap.", "check_against_measurements": "This method missed its check: for six elements, differences between mean shifts were 0.32 V off, where 0.25 was allowed and predicting no change gives 0.44. That supports a large change's direction, and not its size. The other quantities are unchecked. No measured shift was compared for Ho. No measured shift was compared for U.", "limits": "There is no silicon channel, gate metal or fixed charge, and the layer was put at the interface by hand. The potentials have no explicit long-range electrostatics. PET-MAD's energies favour large dipoles more than r²SCAN's do, so it probably exaggerates differences between layers. The slab's free faces can set its gap. The melt's height is fixed by an assumed volume for each oxide, which the added thickness mostly repeats.", "note": "This is one small glass. Its step scatters from glass to glass by 0.6 to 1.2 V, depending on the layer, so only the mean of many is a prediction. A state's shares are as our DFT code divides it among the atoms, and another division would give other shares.", "caution": "Some of these results are doubtful; see the notes after them.", "zero_of_the_shifts": "The blank only adds HfO₂ to HfO₂, which should shift nothing, yet its vacuum step lies 0.26 ± 0.05 V from that of the stack with no layer, for an unknown cause. So the zero of these shifts is unsure by about that much, and those from the blank were mostly more negative than the measured ones. This layer's mean shift is negative from the blank and positive from the stack with no layer, so the calculation doesn't show which way it moves a threshold.", "threshold_shift_of_all_cells_V": {"mean": -0.225, "standard_error": 0.073, "cells": 126, "mean_from_the_stack_with_no_layer": 0.042}, "r2SCAN": {"vacuum_step_hafnia_less_silica_eV": -1.395, "slab_gap_eV": 1.853, "highest_filled_state_shares": {"O": 0.95, "Si": 0.0, "Hf": 0.05, "Ho": 0.0, "U": 0.0}, "lowest_empty_state_shares": {"O": 0.09, "Si": 0.0, "Hf": 0.0, "Ho": 0.0, "U": 0.9}, "threshold_shift_V": -0.222, "largest_force_left_eV_per_angstrom": 0.104, "dopants": {"Ho": {"effective_coordination_number": 5.44, "oxygen_bond_angstrom": 2.271, "share_of_its_oxygens_on_Si": 0.27, "share_of_its_oxygens_on_Hf": 0.6}, "U": {"effective_coordination_number": 4.79, "oxygen_bond_angstrom": 2.029, "share_of_its_oxygens_on_Si": 0.3, "share_of_its_oxygens_on_Hf": 0.3}}, "Si_O_Si_bridges": 42, "oxygens_on_one_Si": 12, "O_O_bonds": 0}, "structure_from_the_learned_potentials": {"cell_angstrom": [10.5, 10.5, 30.0], "elements": "O O O O Si O Si O O O O O Si O O Si Si Si O Si Si O O O Si O Si O O Si O O O Si O O O O O Si Si O O Si O O O O O Si Si O O O O O O Si Si O Si O O O Si Si O O Si O O Si O O Hf Hf O O O O O O O O O Hf Hf O Hf O Hf Hf Hf Hf O O Hf O Hf O O O O O O O O Hf Hf O Hf Hf Hf O O O Hf O O O O O O Hf O Hf O O O O O O Hf Hf O O O Hf O O O O Hf Hf Ho O U Ho O Ho O O O O Ho O O O O O O O Ho O Ho U O", "tags": "10110000110111101011100100001110110111110001000101110100000011100101001011211212112221121211122221221211121222221122222121121111121221211112221211111111111111111111111", "positions_angstrom": [[3.839, 8.809, 9.913], [8.443, 6.073, 8.033], [5.443, 3.896, 14.474], [4.135, 0.962, 10.459], [9.724, 2.888, 8.515], [2.887, 0.908, 8.219], [4.263, 3.494, 7.187], [10.034, 6.24, 6.023], [0.734, 9.271, 10.368], [8.303, 3.321, 14.161], [4.219, 4.968, 6.52], [9.989, 6.734, 10.326], [3.213, 1.9, 9.499], [3.103, 6.63, 11.119], [9.434, 7.073, 16.659], [7.697, 0.242, 6.044], [0.336, 2.222, 10.949], [8.454, 5.959, 6.4], [3.684, 5.028, 13.162], [2.976, 7.261, 15.431], [2.672, 6.273, 12.655], [3.634, 6.554, 8.382], [2.22, 6.694, 6.217], [10.312, 3.422, 11.878], [1.938, 1.7, 7.133], [7.77, 4.581, 5.81], [6.352, 8.117, 6.304], [4.83, 7.526, 6.16], [5.511, 6.744, 10.092], [6.787, 9.361, 11.628], [7.835, 5.419, 10.405], [3.028, 2.708, 6.431], [8.913, 8.834, 9.175], [9.145, 5.704, 9.461], [8.655, 2.882, 7.327], [9.657, 1.928, 9.836], [5.215, 9.565, 12.065], [4.399, 6.981, 18.863], [1.872, 2.334, 10.358], [5.308, 5.204, 13.524], [7.491, 9.409, 8.687], [9.236, 10.458, 5.601], [0.541, 7.594, 8.118], [1.006, 9.95, 11.835], [6.641, 9.567, 5.572], [3.904, 3.24, 8.779], [10.012, 4.357, 9.149], [6.733, 9.784, 10.055], [6.643, 8.289, 7.887], [3.974, 7.181, 9.853], [6.678, 6.288, 11.085], [2.612, 9.972, 11.988], [7.672, 0.173, 7.678], [7.773, 10.256, 12.498], [0.144, 10.117, 7.885], [0.609, 8.67, 5.717], [5.844, 3.1, 7.016], [0.024, 8.908, 8.966], [0.727, 7.261, 6.518], [7.322, 1.73, 5.492], [0.437, 6.421, 16.606], [0.349, 0.936, 11.96], [3.86, 0.048, 18.303], [1.306, 0.767, 5.96], [0.179, 10.134, 6.255], [3.968, 9.951, 11.083], [0.671, 2.4, 7.933], [7.27, 7.718, 11.739], [3.73, 6.478, 6.784], [7.495, 7.1, 5.758], [5.777, 6.546, 14.275], [7.357, 3.101, 6.398], [7.182, 6.03, 19.172], [7.665, 3.534, 20.209], [7.431, 7.051, 24.08], [5.762, 3.499, 20.2], [1.309, 6.55, 18.008], [8.579, 1.802, 24.508], [3.127, 7.348, 13.792], [8.905, 3.553, 22.695], [5.569, 3.156, 18.199], [4.839, 9.009, 20.826], [3.328, 5.298, 24.505], [0.931, 3.549, 22.502], [0.892, 8.801, 24.46], [3.268, 10.202, 20.156], [8.37, 0.859, 17.871], [8.58, 8.8, 24.508], [8.918, 4.695, 19.319], [6.179, 3.554, 22.495], [5.8, 7.032, 20.247], [3.791, 2.081, 18.041], [3.062, 5.646, 18.507], [7.431, 3.552, 24.081], [3.334, 8.805, 24.504], [6.138, 8.803, 24.449], [4.77, 8.804, 22.975], [8.358, 8.45, 14.412], [10.022, 8.802, 22.986], [3.333, 1.802, 24.504], [9.208, 9.547, 18.124], [3.65, 3.552, 22.687], [10.463, 1.165, 18.023], [3.812, 8.464, 16.061], [5.047, 5.248, 20.883], [3.655, 7.052, 22.695], [7.58, 0.763, 15.936], [4.77, 1.804, 22.974], [7.434, 0.05, 24.081], [0.889, 1.803, 24.463], [10.022, 1.803, 22.987], [2.184, 3.55, 24.085], [6.638, 10.462, 20.371], [5.125, 1.583, 20.689], [8.903, 7.055, 22.69], [6.134, 5.303, 24.452], [2.184, 7.052, 24.085], [6.181, 7.05, 22.493], [0.933, 7.055, 22.501], [7.211, 8.552, 19.99], [3.654, 0.054, 22.688], [8.583, 2.992, 17.532], [2.278, 2.84, 16.918], [2.188, 0.051, 24.086], [10.027, 8.676, 20.939], [0.69, 7.118, 20.291], [4.643, 1.786, 16.179], [10.434, 2.074, 20.922], [1.865, 8.907, 19.919], [0.886, 5.306, 24.453], [1.319, 7.3, 15.57], [8.576, 5.304, 24.504], [4.767, 5.301, 22.977], [0.207, 2.805, 17.017], [6.138, 1.805, 24.448], [9.6, 6.682, 19.147], [10.142, 5.121, 20.911], [1.357, 3.441, 20.438], [8.336, 0.775, 19.971], [8.906, 0.052, 22.695], [0.932, 0.051, 22.505], [6.181, 0.051, 22.495], [8.241, 7.885, 18.336], [10.018, 5.305, 22.98], [9.873, 7.238, 12.38], [6.107, 5.206, 12.139], [10.108, 3.844, 13.939], [0.056, 0.111, 20.035], [0.187, 9.199, 13.002], [6.747, 3.002, 16.065], [9.009, 5.851, 13.815], [6.873, 8.125, 16.818], [2.124, 5.639, 20.307], [0.307, 3.9, 18.784], [9.013, 0.104, 14.166], [3.311, 5.739, 16.181], [10.244, 1.977, 15.182], [3.289, 3.721, 19.248], [6.441, 0.189, 18.372], [1.495, 3.611, 13.994], [7.319, 5.234, 16.163], [2.288, 1.458, 19.959], [3.326, 3.677, 15.15], [1.109, 5.99, 12.755], [5.303, 9.9, 16.611], [7.684, 6.836, 15.233], [0.18, 4.845, 16.135]]}, "structure_after_r2SCAN": {"cell_angstrom": [10.5, 10.5, 30.0], "elements": "O O O O Si O Si O O O O O Si O O Si Si Si O Si Si O O O Si O Si O O Si O O O Si O O O O O Si Si O O Si O O O O O Si Si O O O O O O Si Si O Si O O O Si Si O O Si O O Si O O Hf Hf O O O O O O O O O Hf Hf O Hf O Hf Hf Hf Hf O O Hf O Hf O O O O O O O O Hf Hf O Hf Hf Hf O O O Hf O O O O O O Hf O Hf O O O O O O Hf Hf O O O Hf O O O O Hf Hf Ho O U Ho O Ho O O O O Ho O O O O O O O Ho O Ho U O", "tags": "10110000110111101011100100001110110111110001000101110100000011100101001011211212112221121211122221221211121222221122222121121111121221211112221211111111111111111111111", "positions_angstrom": [[3.832, 8.754, 9.926], [8.443, 6.073, 8.033], [5.529, 3.575, 14.355], [4.166, 0.924, 10.441], [9.724, 2.888, 8.515], [2.887, 0.908, 8.219], [4.263, 3.494, 7.187], [10.034, 6.24, 6.023], [0.806, 9.251, 10.324], [8.41, 2.856, 14.008], [4.219, 4.968, 6.52], [9.99, 6.717, 10.348], [3.24, 1.878, 9.494], [3.159, 6.492, 11.086], [9.6, 6.662, 16.518], [7.697, 0.242, 6.044], [0.349, 2.124, 10.895], [8.454, 5.959, 6.4], [3.751, 4.762, 13.088], [3.14, 6.898, 15.366], [2.773, 6.047, 12.601], [3.634, 6.554, 8.382], [2.22, 6.694, 6.217], [10.335, 3.355, 11.792], [1.938, 1.7, 7.133], [7.77, 4.581, 5.81], [6.352, 8.117, 6.304], [4.83, 7.526, 6.16], [5.537, 6.693, 10.044], [6.788, 9.259, 11.62], [7.847, 5.368, 10.372], [3.028, 2.708, 6.431], [8.916, 8.836, 9.184], [9.151, 5.699, 9.454], [8.655, 2.882, 7.327], [9.653, 1.879, 9.798], [5.219, 9.492, 12.047], [4.569, 6.494, 18.7], [1.891, 2.261, 10.354], [5.378, 4.929, 13.466], [7.491, 9.409, 8.687], [9.236, 10.458, 5.601], [0.541, 7.594, 8.118], [1.041, 9.876, 11.806], [6.641, 9.567, 5.572], [3.904, 3.24, 8.779], [10.012, 4.357, 9.149], [6.745, 9.757, 10.068], [6.643, 8.289, 7.887], [3.999, 7.131, 9.847], [6.675, 6.21, 11.051], [2.641, 9.958, 11.994], [7.672, 0.173, 7.678], [7.768, 10.113, 12.534], [0.144, 10.117, 7.885], [0.609, 8.67, 5.717], [5.844, 3.1, 7.016], [0.024, 8.908, 8.966], [0.727, 7.261, 6.518], [7.322, 1.73, 5.492], [0.613, 6.019, 16.495], [0.334, 0.846, 11.926], [4.025, -0.384, 18.124], [1.306, 0.767, 5.96], [0.179, 10.134, 6.255], [3.986, 9.913, 11.068], [0.671, 2.4, 7.933], [7.235, 7.627, 11.728], [3.73, 6.478, 6.784], [7.495, 7.1, 5.758], [5.87, 6.22, 14.301], [7.357, 3.101, 6.398], [7.368, 5.599, 19.014], [7.8, 3.075, 20.024], [7.578, 6.559, 23.899], [5.902, 3.02, 20.036], [1.494, 6.127, 17.888], [8.726, 1.309, 24.327], [3.288, 7.093, 13.734], [9.052, 3.06, 22.514], [5.762, 2.698, 18.012], [4.989, 8.525, 20.641], [3.476, 4.805, 24.324], [1.078, 3.056, 22.321], [1.039, 8.308, 24.279], [3.438, 9.745, 19.979], [8.526, 0.452, 17.775], [8.727, 8.307, 24.327], [9.072, 4.225, 19.144], [6.326, 3.061, 22.314], [5.965, 6.561, 20.084], [3.973, 1.634, 17.832], [3.226, 5.17, 18.376], [7.578, 3.059, 23.9], [3.482, 8.312, 24.323], [6.285, 8.31, 24.268], [4.918, 8.311, 22.794], [8.544, 8.081, 14.287], [10.169, 8.31, 22.805], [3.481, 1.31, 24.323], [9.385, 9.134, 18.002], [3.797, 3.059, 22.506], [10.637, 0.73, 17.881], [3.982, 8.06, 16.045], [5.204, 4.774, 20.702], [3.802, 6.56, 22.514], [7.706, 0.37, 15.839], [4.917, 1.311, 22.793], [7.581, -0.442, 23.9], [1.037, 1.311, 24.282], [10.169, 1.31, 22.806], [2.331, 3.058, 23.904], [6.806, 9.999, 20.231], [5.271, 1.098, 20.514], [9.05, 6.562, 22.509], [6.281, 4.81, 24.271], [2.331, 6.559, 23.904], [6.328, 6.558, 22.312], [1.08, 6.562, 22.32], [7.37, 8.1, 19.859], [3.801, -0.438, 22.507], [8.756, 2.572, 17.39], [2.449, 2.4, 16.726], [2.336, -0.441, 23.905], [10.175, 8.192, 20.739], [0.86, 6.645, 20.12], [4.84, 1.342, 16.006], [10.581, 1.593, 20.731], [2.028, 8.455, 19.757], [1.033, 4.814, 24.272], [1.481, 6.937, 15.486], [8.723, 4.812, 24.323], [4.915, 4.809, 22.796], [0.387, 2.366, 16.899], [6.285, 1.312, 24.267], [9.788, 6.196, 18.953], [10.282, 4.644, 20.734], [1.522, 2.931, 20.281], [8.507, 0.308, 19.844], [9.054, -0.441, 22.514], [1.08, -0.442, 22.324], [6.329, -0.442, 22.314], [8.441, 7.46, 18.249], [10.165, 4.812, 22.799], [10.0, 7.03, 12.428], [6.111, 5.078, 12.055], [10.191, 3.491, 13.864], [0.246, -0.372, 19.859], [0.25, 9.051, 12.938], [6.856, 2.582, 15.919], [9.098, 5.488, 13.717], [7.058, 7.727, 16.722], [2.292, 5.15, 20.16], [0.503, 3.457, 18.627], [9.09, -0.182, 14.113], [3.44, 5.331, 16.026], [10.373, 1.618, 15.047], [3.49, 3.236, 19.079], [6.601, -0.236, 18.243], [1.586, 3.234, 13.82], [7.52, 4.809, 16.014], [2.428, 0.98, 19.816], [3.413, 3.314, 14.969], [1.21, 5.78, 12.73], [5.486, 9.507, 16.496], [7.834, 6.468, 15.148], [0.372, 4.448, 16.005]]}, "notes_on_the_results": {"known_limit": "Where our DFT code holds a lanthanide's 4f shell in the core, it uses pslibrary's PAW files with an added f projector. That projector was set by agreement with VASP, so a repeat in VASP isn't wholly independent. "}, "run_times": ["melt and quench of 2 cells with the learned potential PET-MAD, 64 runs (167 atoms): 2,405 to 5,706 s each on 4 vCPUs (AMD EPYC, Intel Xeon).", "r²SCAN relaxation in our DFT code, 128 runs (167 atoms): 357 to 2,439 s each on 16 vCPUs (AMD EPYC, Intel Xeon).", "HSE06 single point in our DFT code, 4 runs (167 atoms): 671 to 1,507 s each on 16 vCPUs (AMD EPYC, Intel Xeon)."]}